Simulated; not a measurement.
{"material": "amorphous SiO₂/largely crystalline HfO₂ with an oxide layer of 75% Sn and 25% Mg", "family": "dipole layers between amorphous silica and largely crystalline hafnia", "design": {"dopant": "Sn", "codopant": "Mg", "share": 25}, "added_cations_1e14_per_cm2": {"Mg": 1.81, "Sn": 5.44}, "method": "Learned potentials made this structure. NEP89 quenched the two films, and PET-MAD relaxed them, and then, with every mass set to 25 u, melted the middle of the stack at 5000 K, held it at 3200 K for 4.5 ps, cooled it to 1400 K in 9 ps and then to 100 K, and relaxed it. r²SCAN at 500 eV (PAW, Γ point, dipole correction) then relaxed it for up to 12 steps, towards 0.12 eV/Å. Atoms tagged 0 stayed where the potentials put them, and those tagged 2 moved as one body. The undoped stacks' and crystalline oxides' values were calculated beforehand in the DFT code, with the same PAW files. A threshold shift is the vacuum step of a blank, which is the same stack with a layer of HfO₂, less this stack's.", "check_against_measurements": "This method missed its check: for six elements, differences between mean shifts were 0.32 V off, where 0.25 was allowed and predicting no change gives 0.44. That supports a large change's direction, and not its size. The other quantities are unchecked. No measured shift was compared for Sn.", "limits": "There is no silicon channel, gate metal or fixed charge, and the layer was put at the interface by hand. The potentials have no explicit long-range electrostatics. PET-MAD's energies favour large dipoles more than r²SCAN's do, so it probably exaggerates differences between layers. The slab's free faces can set its gap. The melt's height is fixed by an assumed volume for each oxide, which the added thickness mostly repeats.", "note": "This is one small glass. Its step scatters from glass to glass by 0.6 to 1.2 V, depending on the layer, so only the mean of many is a prediction. A state's shares are as the DFT code divides it among the atoms, and another division would give other shares.", "zero_of_the_shifts": "The blank only adds HfO₂ to HfO₂, which should shift nothing, yet its vacuum step lies 0.26 ± 0.05 V from that of the stack with no layer, for an unknown cause. So the zero of these shifts is unsure by about that much, and those from the blank were mostly more negative than the measured ones. This layer's mean shift is negative from the blank and positive from the stack with no layer, so the calculation doesn't show which way it moves a threshold.", "threshold_shift_of_all_cells_V": {"mean": -0.098, "standard_error": 0.077, "cells": 116, "mean_from_the_stack_with_no_layer": 0.179}, "left_out_of_the_mean_because": "the gap was under 0.2 eV", "r2SCAN": {"vacuum_step_hafnia_less_silica_eV": -1.646, "slab_gap_eV": 0.024, "highest_filled_state_shares": {"O": 0.95, "Si": 0.0, "Hf": 0.05, "Sn": 0.0, "Mg": 0.0}, "lowest_empty_state_shares": {"O": 0.95, "Si": 0.0, "Hf": 0.05, "Sn": 0.0, "Mg": 0.0}, "threshold_shift_V": -0.131, "largest_force_left_eV_per_angstrom": 0.114, "dopants": {"Mg": {"effective_coordination_number": 4.29, "oxygen_bond_angstrom": 1.998, "share_of_its_oxygens_on_Si": 0.44, "share_of_its_oxygens_on_Hf": 0.67}, "Sn": {"effective_coordination_number": 4.32, "oxygen_bond_angstrom": 2.032, "share_of_its_oxygens_on_Si": 0.39, "share_of_its_oxygens_on_Hf": 0.57}}, "Si_O_Si_bridges": 42, "oxygens_on_one_Si": 12, "O_O_bonds": 0}, "structure_from_the_learned_potentials": {"cell_angstrom": [10.5, 10.5, 30.0], "elements": "O O Si O Si Si Si O O O O Si O O O O O O O Si O Si O Si O Si Si O O Si O Si O O O O O Si O O Si O Si Si O O Si O O O O Si Si O O O Si O Si O O O O O O O O Si O Si Si O O O O O Hf O O Hf Hf Hf O O Hf O O O O O Hf O O Hf Hf Hf Hf O O O O O Hf O Hf O O O Hf O O O O O O O Hf Hf Hf Hf Hf O Hf Hf O O O O O O Hf O O Hf O O O Hf O O Hf O O O O Sn O O Mg Sn Sn O Sn O O O Sn O O Sn O O Mg O O O", "tags": "1010111001001001011010101001001001000011101110100000010011100111011000101121211111112112222112121211112112212112222211111121211111112111122111111111111111111111111111", "positions_angstrom": [[3.6, 1.297, 10.278], [4.858, 1.587, 7.94], [4.912, 6.808, 9.823], [4.294, 5.002, 7.018], [0.484, 3.47, 11.716], [4.974, 3.37, 13.673], [2.291, 6.508, 14.248], [9.667, 4.363, 6.423], [8.791, 8.791, 8.566], [10.396, 3.807, 13.216], [9.619, 6.216, 8.086], [8.195, 3.984, 7.044], [4.093, 5.682, 10.629], [8.882, 0.385, 5.471], [7.023, 5.058, 6.687], [0.964, 1.909, 11.62], [2.601, 3.229, 6.207], [5.91, 2.156, 12.984], [7.286, 2.663, 10.829], [2.325, 1.642, 6.308], [3.177, 5.649, 15.279], [7.65, 1.052, 6.317], [0.013, 9.95, 16.008], [9.894, 7.629, 8.822], [5.876, 8.596, 13.263], [5.708, 5.776, 7.275], [1.197, 8.036, 6.547], [9.452, 6.242, 18.374], [0.794, 8.129, 8.144], [0.125, 5.529, 6.992], [5.43, 8.048, 10.726], [8.999, 10.402, 8.572], [2.305, 1.253, 7.911], [4.93, 8.002, 15.613], [0.942, 1.291, 5.565], [7.701, 0.554, 7.869], [5.988, 5.991, 8.863], [3.509, 1.893, 8.817], [6.55, 10.469, 11.508], [7.773, 7.965, 11.59], [3.179, 5.011, 11.76], [0.524, 9.231, 5.694], [6.419, 8.831, 11.765], [5.623, 9.23, 14.746], [9.305, 6.158, 12.795], [8.339, 3.732, 8.64], [8.713, 6.672, 11.384], [3.242, 3.494, 8.827], [4.696, 9.592, 7.383], [5.389, 7.23, 6.614], [7.774, 2.646, 6.264], [4.857, 0.524, 6.682], [4.173, 8.086, 7.291], [7.91, 5.365, 10.772], [3.883, 7.493, 8.785], [3.593, 0.827, 5.698], [8.255, 3.847, 10.248], [2.092, 8.097, 14.502], [9.939, 5.214, 13.94], [1.544, 5.079, 7.652], [6.196, 0.616, 5.784], [8.468, 1.28, 12.741], [3.958, 3.711, 12.357], [9.895, 7.174, 10.376], [0.556, 6.672, 5.926], [9.318, 0.363, 10.089], [1.722, 4.432, 11.316], [10.387, 0.167, 6.051], [2.803, 8.039, 6.43], [2.924, 4.26, 7.422], [7.043, 1.506, 11.997], [10.269, 0.291, 7.662], [5.049, 2.795, 21.526], [8.611, 0.943, 21.712], [6.186, 4.51, 22.705], [5.553, 1.344, 19.629], [1.911, 6.256, 23.682], [5.138, 6.291, 21.072], [0.785, 5.936, 14.445], [1.797, 6.199, 19.829], [6.468, 2.744, 18.44], [2.23, 4.475, 16.768], [2.89, 6.229, 12.781], [8.631, 7.951, 21.693], [9.596, 1.007, 23.46], [2.958, 0.904, 19.87], [2.579, 3.065, 18.043], [6.184, 1.009, 22.712], [8.382, 2.757, 23.806], [3.241, 8.008, 23.643], [7.074, 6.262, 22.087], [1.502, 5.828, 17.878], [8.16, 8.441, 17.719], [1.911, 9.753, 23.685], [4.072, 8.019, 21.749], [7.075, 2.758, 22.087], [1.72, 2.75, 19.82], [8.38, 6.252, 23.802], [7.702, 9.642, 20.146], [10.053, 9.819, 18.942], [0.719, 3.43, 15.966], [0.487, 4.668, 20.266], [9.598, 4.508, 23.447], [8.063, 3.933, 17.884], [0.656, 1.393, 15.49], [3.237, 1.006, 23.633], [0.16, 2.75, 22.743], [7.841, 2.743, 20.154], [7.075, 9.76, 22.09], [8.587, 4.583, 21.68], [2.673, 6.316, 21.862], [8.38, 9.754, 23.812], [0.159, 6.255, 22.746], [0.158, 9.753, 22.755], [6.184, 8.009, 22.714], [0.871, 4.503, 24.519], [4.12, 4.528, 21.765], [4.088, 1.033, 21.584], [8.545, 10.121, 16.564], [9.094, 4.458, 19.607], [5.826, 6.153, 18.806], [9.184, 7.927, 15.223], [9.596, 8.008, 23.455], [9.078, 8.029, 19.597], [3.239, 4.509, 23.631], [0.63, 0.981, 20.454], [2.635, 9.682, 21.79], [5.426, 8.174, 18.806], [0.717, 0.467, 13.716], [7.667, 0.726, 18.108], [6.069, 10.099, 18.983], [5.165, 9.726, 21.06], [0.871, 1.008, 24.529], [9.269, 1.042, 19.756], [10.192, 8.988, 12.456], [3.013, 4.558, 20.079], [4.14, 6.266, 17.588], [1.91, 2.755, 23.68], [0.87, 8.002, 24.527], [5.566, 2.423, 16.752], [1.647, 9.663, 19.748], [5.549, 4.274, 19.21], [7.574, 6.323, 20.01], [2.582, 2.729, 21.778], [3.851, 2.659, 14.635], [3.888, 8.301, 17.426], [2.317, 0.952, 16.309], [6.705, 6.131, 16.933], [5.175, 5.945, 15.624], [3.157, 1.208, 12.244], [0.272, 8.869, 14.353], [3.052, 7.933, 19.96], [10.057, 0.407, 11.954], [7.024, 9.788, 15.372], [9.222, 1.557, 16.106], [10.182, 2.721, 18.931], [4.218, 1.208, 16.065], [0.494, 7.812, 20.17], [5.696, 4.641, 14.249], [8.568, 6.664, 16.619], [9.795, 3.62, 10.672], [4.598, 10.455, 14.571], [9.264, 3.442, 16.486], [9.008, 5.042, 15.273], [2.181, 9.125, 17.885], [4.795, 10.19, 17.35]]}, "structure_after_r2SCAN": {"cell_angstrom": [10.5, 10.5, 30.0], "elements": "O O Si O Si Si Si O O O O Si O O O O O O O Si O Si O Si O Si Si O O Si O Si O O O O O Si O O Si O Si Si O O Si O O O O Si Si O O O Si O Si O O O O O O O O Si O Si Si O O O O O Hf O O Hf Hf Hf O O Hf O O O O O Hf O O Hf Hf Hf Hf O O O O O Hf O Hf O O O Hf O O O O O O O Hf Hf Hf Hf Hf O Hf Hf O O O O O O Hf O O Hf O O O Hf O O Hf O O O O Sn O O Mg Sn Sn O Sn O O O Sn O O Sn O O Mg O O O", "tags": "1010111001001001011010101001001001000011101110100000010011100111011000101121211111112112222112121211112112212112222211111121211111112111122111111111111111111111111111", "positions_angstrom": [[3.625, 1.294, 10.282], [4.858, 1.587, 7.94], [4.935, 6.813, 9.811], [4.294, 5.002, 7.018], [0.598, 3.5, 11.623], [5.11, 3.38, 13.785], [2.532, 6.592, 14.173], [9.667, 4.363, 6.423], [8.791, 8.791, 8.566], [10.611, 3.893, 13.148], [9.619, 6.216, 8.086], [8.195, 3.984, 7.044], [4.244, 5.602, 10.622], [8.882, 0.385, 5.471], [7.023, 5.058, 6.687], [1.02, 1.922, 11.562], [2.601, 3.229, 6.207], [5.969, 2.138, 13.058], [7.364, 2.708, 10.904], [2.325, 1.642, 6.308], [3.391, 5.711, 15.203], [7.65, 1.052, 6.317], [0.368, 9.844, 15.966], [9.894, 7.629, 8.822], [5.898, 8.641, 13.228], [5.708, 5.776, 7.275], [1.197, 8.036, 6.547], [9.973, 6.154, 18.178], [0.794, 8.129, 8.144], [0.125, 5.529, 6.992], [5.464, 8.061, 10.708], [8.999, 10.402, 8.572], [2.305, 1.253, 7.911], [5.209, 7.95, 15.612], [0.942, 1.291, 5.565], [7.701, 0.554, 7.869], [5.988, 5.991, 8.863], [3.509, 1.893, 8.817], [6.584, 10.509, 11.508], [7.82, 8.015, 11.587], [3.313, 4.985, 11.757], [0.524, 9.231, 5.694], [6.45, 8.864, 11.732], [5.762, 9.237, 14.733], [9.354, 6.208, 12.757], [8.339, 3.732, 8.64], [8.734, 6.708, 11.352], [3.242, 3.494, 8.827], [4.696, 9.592, 7.383], [5.389, 7.23, 6.614], [7.774, 2.646, 6.264], [4.857, 0.524, 6.682], [4.173, 8.086, 7.291], [7.937, 5.398, 10.758], [3.883, 7.493, 8.785], [3.593, 0.827, 5.698], [8.301, 3.882, 10.242], [2.403, 8.187, 14.405], [10.158, 5.314, 13.802], [1.544, 5.079, 7.652], [6.196, 0.616, 5.784], [8.546, 1.262, 12.761], [3.994, 3.71, 12.543], [9.936, 7.194, 10.375], [0.556, 6.672, 5.926], [9.322, 0.379, 10.089], [1.879, 4.408, 11.251], [10.387, 0.167, 6.051], [2.803, 8.039, 6.43], [2.924, 4.26, 7.422], [7.111, 1.521, 12.032], [10.269, 0.291, 7.662], [5.665, 2.564, 21.409], [9.244, 0.74, 21.565], [6.79, 4.284, 22.574], [5.998, 1.125, 19.46], [2.515, 6.03, 23.55], [5.736, 6.066, 20.938], [0.958, 6.155, 14.266], [2.396, 5.972, 19.634], [7.03, 2.536, 18.322], [2.727, 4.2, 16.484], [3.059, 6.265, 12.698], [9.214, 7.717, 21.557], [10.2, 0.781, 23.328], [3.569, 0.744, 19.751], [3.258, 2.853, 17.883], [6.788, 0.783, 22.581], [8.986, 2.531, 23.675], [3.845, 7.782, 23.512], [7.678, 6.036, 21.955], [2.037, 5.471, 17.744], [8.596, 8.406, 17.642], [2.515, 9.527, 23.554], [4.682, 7.791, 21.628], [7.679, 2.532, 21.956], [2.281, 2.622, 19.689], [8.984, 6.026, 23.671], [8.274, 9.442, 20.046], [10.634, 9.58, 18.988], [1.08, 3.3, 15.848], [1.065, 4.482, 20.118], [10.202, 4.282, 23.315], [8.61, 3.747, 17.774], [0.974, 1.252, 15.46], [3.841, 0.78, 23.501], [0.764, 2.524, 22.612], [8.392, 2.51, 20.012], [7.678, 9.534, 21.959], [9.181, 4.344, 21.538], [3.286, 6.076, 21.698], [8.984, 9.528, 23.681], [0.763, 6.029, 22.615], [0.762, 9.527, 22.624], [6.788, 7.783, 22.582], [1.475, 4.277, 24.388], [4.745, 4.296, 21.657], [4.719, 0.818, 21.554], [8.844, 10.026, 16.324], [9.651, 4.284, 19.464], [6.354, 5.918, 18.708], [9.392, 8.028, 15.123], [10.2, 7.782, 23.324], [9.625, 7.82, 19.481], [3.843, 4.283, 23.5], [1.382, 0.78, 20.305], [3.244, 9.454, 21.649], [6.016, 7.953, 18.728], [0.951, 0.453, 13.646], [8.247, 0.559, 18.055], [6.639, 9.854, 18.887], [5.758, 9.514, 20.936], [1.475, 0.782, 24.397], [9.856, 0.84, 19.619], [10.343, 9.02, 12.383], [3.601, 4.294, 19.915], [4.627, 6.076, 17.551], [2.514, 2.529, 23.548], [1.474, 7.776, 24.396], [6.15, 2.119, 16.638], [2.133, 9.349, 19.669], [6.086, 4.037, 19.104], [8.158, 6.068, 19.872], [3.191, 2.517, 21.644], [4.077, 2.837, 14.995], [4.346, 8.113, 17.501], [2.579, 0.898, 16.55], [7.146, 6.01, 16.822], [5.51, 5.954, 15.582], [3.226, 1.258, 12.21], [0.548, 8.834, 14.216], [3.645, 7.729, 19.765], [10.12, 0.428, 11.907], [7.203, 9.759, 15.292], [9.52, 1.469, 15.879], [10.771, 2.503, 18.874], [4.506, 1.139, 16.278], [1.066, 7.524, 20.046], [5.928, 4.643, 14.234], [8.963, 6.66, 16.511], [9.863, 3.694, 10.646], [4.712, 10.457, 14.7], [9.561, 3.387, 16.16], [9.338, 5.08, 15.187], [2.578, 8.908, 17.782], [5.162, 10.031, 17.43]]}, "run_times": ["melt and quench of 2 cells with the learned potential PET-MAD, 64 runs (166 atoms): 2,126 to 6,181 s each on 4 vCPUs (AMD EPYC, Intel Xeon).", "r²SCAN relaxation, 127 runs (166 atoms): 137 to 1,280 s each on 16 vCPUs (AMD EPYC, Intel Xeon).", "HSE06 single point, 4 runs (166 atoms): 487 to 764 s each on 16 vCPUs (AMD EPYC, Intel Xeon)."]}